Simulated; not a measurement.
{"material": "amorphous Nb₀.₈Ta₀.₂O₂.₅ on 4H-SiC", "family": "amorphous insulators on GaN and silicon carbide", "design": {"channel": "4H-SiC", "host": "Nb", "guest": "Ta", "share": 0.2, "nitrogen": 0}, "what": "one periodic stack of amorphous Nb₀.₈Ta₀.₂O₂.₅ and 4H-SiC(0001), with two interfaces", "formula": "Nb21Ta5C120H24O77Si120", "method": "Quenched from the melt with the learned potential PET-MAD, and partly relaxed in r²SCAN with the channel's inner planes held. The barriers use this stack's line-up, HSE06 edges for the channel, and dielectric-dependent PBE0 edges for the vibrating glass. The channel is two mirrored halves, whose backs are capped with hydrogen and face each other across a gap.", "check_against_measurements": {"summary": "Barriers for holes were compared with 18 photoemission values from three groups, mostly of simple oxides on GaN. A change of insulator within one group's values was 0.63 eV off, against 1.03 eV for predicting no change, but among the metal oxides alone it was hardly better than predicting no change. Barriers for electrons failed the same check (1.6 eV off, no better than no change), and oxynitrides, the interface's own dipole and the other properties are unchecked.", "properties": {"barrier for holes": {"bar": "missed, with an error in a change of 0.63 eV, where 0.5 was allowed and predicting no change gives 1.03", "least_change_taken_as_resolved": "0.65 eV"}}, "failed": {"barrier for electrons": "an error in a change of 1.63 eV, against a bar of 0.50 and 1.60 for predicting no change"}}, "known_limit": "Against 12 measured cases on GaN and SiC, ten of this method's conduction edges were within about 0.8 eV, as often high as low. MgO's was about 3 eV too low, and that of an oxide of Al and Ti 1.5 eV too high. So a change in the barrier for electrons between insulators was no better than predicting none.", "caveats": ["By our own rule, a cell is partly crystallised if its cations' strongest Bragg peak is over half a perfect crystal's. Glassy ones have 0.15 to 0.4 of it, and some lie between.", "The hybrid's gaps of these glasses can miss those of real films by about 2 eV either way. Silica's is 9.9 eV against a measured 8.9 (Afanas'ev and Stesmans, 2000), and MgO's barriers on GaN are 2.3 eV for holes and 0.1 for electrons, against a measured 1.2 and 2.8 (Supardan and colleagues, 2019)."], "quench_ps": 13.8, "partly_crystallised": false, "strongest_bragg_peak_of_the_cations": 0.336, "barriers_ev": {"electrons": -0.01, "holes": 2.004}, "r2scan_gap_at_one_k_point_ev": 1.894, "largest_force_left_ev_angstrom": 0.543, "structure_from_learned_potential": {"lattice_angstrom": [[9.228, 5.328, 0.0], [-9.228, 5.328, 0.0], [0.0, 0.0, 45.838]], "sites_fractional": [["Si", 0.9944, 0.4957, 0.5987], ["Si", 0.1639, 0.8338, 0.5975], ["Si", 0.997, 0.9992, 0.5985], ["Si", 0.1621, 0.3339, 0.5988], ["Si", 0.3284, 0.6646, 0.5989], ["Si", 0.3333, 0.1658, 0.5975], ["Si", 0.4994, 0.4999, 0.5983], ["Si", 0.6676, 0.8325, 0.5991], ["Si", 0.4948, 0.0001, 0.5981], ["Si", 0.6618, 0.3344, 0.5978], ["Si", 0.8286, 0.6653, 0.598], ["Si", 0.8275, 0.168, 0.5978], ["C", 0.1622, 0.6648, 0.585], ["C", 0.3294, 0.9984, 0.583], ["C", 0.1647, 0.1673, 0.5856], ["C", 0.3311, 0.4996, 0.5851], ["C", 0.498, 0.832, 0.5861], ["C", 0.4972, 0.3335, 0.5838], ["C", 0.6641, 0.6662, 0.5838], ["C", 0.8314, 0.0016, 0.5848], ["C", 0.6611, 0.167, 0.584], ["C", 0.831, 0.4996, 0.5846], ["C", 0.9967, 0.8324, 0.5844], ["C", 0.9968, 0.3324, 0.584], ["Si", 0.1658, 0.6662, 0.5434], ["Si", 0.3327, 0.9997, 0.5426], ["Si", 0.166, 0.1668, 0.5436], ["Si", 0.3331, 0.5001, 0.5435], ["Si", 0.4997, 0.8328, 0.5438], ["Si", 0.4997, 0.3334, 0.5429], ["Si", 0.6661, 0.6666, 0.543], ["Si", 0.833, 0.0003, 0.5434], ["Si", 0.6655, 0.1668, 0.543], ["Si", 0.8331, 0.4999, 0.5432], ["Si", 0.9994, 0.8332, 0.5431], ["Si", 0.9995, 0.3332, 0.5431], ["C", 0.1667, 0.5, 0.5293], ["C", 0.3333, 0.8333, 0.5293], ["C", 0.1667, 1.0, 0.5293], ["C", 0.3333, 0.3333, 0.5293], ["C", 0.5, 0.6667, 0.5293], ["C", 0.5, 0.1667, 0.5293], ["C", 0.6667, 0.5, 0.5293], ["C", 0.8333, 0.8333, 0.5293], ["C", 0.6667, 1.0, 0.5293], ["C", 0.8333, 0.3333, 0.5293], ["C", 0.0, 0.6667, 0.5293], ["C", 0.0, 0.1667, 0.5293], ["Si", 0.1667, 0.5, 0.488], ["Si", 0.3333, 0.8333, 0.488], ["Si", 0.1667, 1.0, 0.488], ["Si", 0.3333, 0.3333, 0.488], ["Si", 0.5, 0.6667, 0.488], ["Si", 0.5, 0.1667, 0.488], ["Si", 0.6667, 0.5, 0.488], ["Si", 0.8333, 0.8333, 0.488], ["Si", 0.6667, 1.0, 0.488], ["Si", 0.8333, 0.3333, 0.488], ["Si", 0.0, 0.6667, 0.488], ["Si", 0.0, 0.1667, 0.488], ["C", 0.1667, 0.6667, 0.4742], ["C", 0.3333, 0.0, 0.4742], ["C", 0.1667, 0.1667, 0.4742], ["C", 0.3333, 0.5, 0.4742], ["C", 0.5, 0.8333, 0.4742], ["C", 0.5, 0.3333, 0.4742], ["C", 0.6667, 0.6667, 0.4742], ["C", 0.8333, 0.0, 0.4742], ["C", 0.6667, 0.1667, 0.4742], ["C", 0.8333, 0.5, 0.4742], ["C", 0.0, 0.8333, 0.4742], ["C", 0.0, 0.3333, 0.4742], ["Si", 0.1667, 0.6667, 0.4331], ["Si", 0.3333, 0.0, 0.4331], ["Si", 0.1667, 0.1667, 0.4331], ["Si", 0.3333, 0.5, 0.4331], ["Si", 0.5, 0.8333, 0.4331], ["Si", 0.5, 0.3333, 0.4331], ["Si", 0.6667, 0.6667, 0.4331], ["Si", 0.8333, 0.0, 0.4331], ["Si", 0.6667, 0.1667, 0.4331], ["Si", 0.8333, 0.5, 0.4331], ["Si", 0.0, 0.8333, 0.4331], ["Si", 0.0, 0.3333, 0.4331], ["C", 1.0, 0.5, 0.4194], ["C", 0.1667, 0.8333, 0.4194], ["C", 0.0, 0.0, 0.4194], ["C", 0.1667, 0.3333, 0.4194], ["C", 0.3333, 0.6667, 0.4194], ["C", 0.3333, 0.1667, 0.4194], ["C", 0.5, 0.5, 0.4194], ["C", 0.6667, 0.8333, 0.4194], ["C", 0.5, 1.0, 0.4194], ["C", 0.6667, 0.3333, 0.4194], ["C", 0.8333, 0.6667, 0.4194], ["C", 0.8333, 0.1667, 0.4194], ["Si", 1.0, 0.5, 0.3781], ["Si", 0.1667, 0.8333, 0.3781], ["Si", 0.0, 0.0, 0.3781], ["Si", 0.1667, 0.3333, 0.3781], ["Si", 0.3333, 0.6667, 0.3781], ["Si", 0.3333, 0.1667, 0.3781], ["Si", 0.5, 0.5, 0.3781], ["Si", 0.6667, 0.8333, 0.3781], ["Si", 0.5, 1.0, 0.3781], ["Si", 0.6667, 0.3333, 0.3781], ["Si", 0.8333, 0.6667, 0.3781], ["Si", 0.8333, 0.1667, 0.3781], ["C", 0.1667, 0.6667, 0.3644], ["C", 0.3333, 0.0, 0.3644], ["C", 0.1667, 0.1667, 0.3644], ["C", 0.3333, 0.5, 0.3644], ["C", 0.5, 0.8333, 0.3644], ["C", 0.5, 0.3333, 0.3644], ["C", 0.6667, 0.6667, 0.3644], ["C", 0.8333, 0.0, 0.3644], ["C", 0.6667, 0.1667, 0.3644], ["C", 0.8333, 0.5, 0.3644], ["C", 0.0, 0.8333, 0.3644], ["C", 0.0, 0.3333, 0.3644], ["H", 0.1667, 0.6667, 0.341], ["H", 0.3333, 0.0, 0.341], ["H", 0.1667, 0.1667, 0.341], ["H", 0.3333, 0.5, 0.341], ["H", 0.5, 0.8333, 0.341], ["H", 0.5, 0.3333, 0.341], ["H", 0.6667, 0.6667, 0.341], ["H", 0.8333, 0.0, 0.341], ["H", 0.6667, 0.1667, 0.341], ["H", 0.8333, 0.5, 0.341], ["H", 0.0, 0.8333, 0.341], ["H", 0.0, 0.3333, 0.341], ["Si", 0.0062, 0.5078, 1.0], ["Si", 0.1674, 0.8371, 0.0003], ["Si", 0.0033, 0.0029, 0.0004], ["Si", 0.1668, 0.3352, 0.9994], ["Si", 0.3364, 0.6742, 0.0002], ["Si", 0.339, 0.1746, 1.0], ["Si", 0.505, 0.5038, 0.0001], ["Si", 0.6666, 0.8352, 0.0005], ["Si", 0.5051, 0.0038, 0.0003], ["Si", 0.6692, 0.336, 0.9997], ["Si", 0.834, 0.6725, 0.0003], ["Si", 0.8344, 0.1735, 0.9994], ["C", 0.17, 0.6723, 0.0144], ["C", 0.3361, 0.0045, 0.0127], ["C", 0.1698, 0.171, 0.0134], ["C", 0.3351, 0.5034, 0.0123], ["C", 0.5024, 0.8371, 0.0145], ["C", 0.5046, 0.3381, 0.0142], ["C", 0.6678, 0.6702, 0.0145], ["C", 0.8351, 0.0048, 0.0125], ["C", 0.6689, 0.171, 0.0141], ["C", 0.8359, 0.504, 0.0126], ["C", 0.0016, 0.8362, 0.0143], ["C", 0.0023, 0.3379, 0.0132], ["Si", 0.1672, 0.6677, 0.0551], ["Si", 0.3338, 0.0008, 0.0545], ["Si", 0.1673, 0.1675, 0.0548], ["Si", 0.3335, 0.5005, 0.0544], ["Si", 0.5003, 0.8338, 0.0552], ["Si", 0.501, 0.3341, 0.055], ["Si", 0.6667, 0.6671, 0.0552], ["Si", 0.8335, 0.0009, 0.0545], ["Si", 0.667, 0.1674, 0.055], ["Si", 0.8336, 0.5006, 0.0545], ["Si", 0.0002, 0.8336, 0.0551], ["Si", 0.0003, 0.334, 0.0547], ["C", 0.1667, 0.5, 0.0685], ["C", 0.3333, 0.8333, 0.0685], ["C", 0.1667, 1.0, 0.0685], ["C", 0.3333, 0.3333, 0.0685], ["C", 0.5, 0.6667, 0.0685], ["C", 0.5, 0.1667, 0.0685], ["C", 0.6667, 0.5, 0.0685], ["C", 0.8333, 0.8333, 0.0685], ["C", 0.6667, 1.0, 0.0685], ["C", 0.8333, 0.3333, 0.0685], ["C", 0.0, 0.6667, 0.0685], ["C", 0.0, 0.1667, 0.0685], ["Si", 0.1667, 0.5, 0.1099], ["Si", 0.3333, 0.8333, 0.1099], ["Si", 0.1667, 1.0, 0.1099], ["Si", 0.3333, 0.3333, 0.1099], ["Si", 0.5, 0.6667, 0.1099], ["Si", 0.5, 0.1667, 0.1099], ["Si", 0.6667, 0.5, 0.1099], ["Si", 0.8333, 0.8333, 0.1099], ["Si", 0.6667, 1.0, 0.1099], ["Si", 0.8333, 0.3333, 0.1099], ["Si", 0.0, 0.6667, 0.1099], ["Si", 0.0, 0.1667, 0.1099], ["C", 0.1667, 0.6667, 0.1236], ["C", 0.3333, 0.0, 0.1236], ["C", 0.1667, 0.1667, 0.1236], ["C", 0.3333, 0.5, 0.1236], ["C", 0.5, 0.8333, 0.1236], ["C", 0.5, 0.3333, 0.1236], ["C", 0.6667, 0.6667, 0.1236], ["C", 0.8333, 0.0, 0.1236], ["C", 0.6667, 0.1667, 0.1236], ["C", 0.8333, 0.5, 0.1236], ["C", 0.0, 0.8333, 0.1236], ["C", 0.0, 0.3333, 0.1236], ["Si", 0.1667, 0.6667, 0.1648], ["Si", 0.3333, 0.0, 0.1648], ["Si", 0.1667, 0.1667, 0.1648], ["Si", 0.3333, 0.5, 0.1648], ["Si", 0.5, 0.8333, 0.1648], ["Si", 0.5, 0.3333, 0.1648], ["Si", 0.6667, 0.6667, 0.1648], ["Si", 0.8333, 0.0, 0.1648], ["Si", 0.6667, 0.1667, 0.1648], ["Si", 0.8333, 0.5, 0.1648], ["Si", 0.0, 0.8333, 0.1648], ["Si", 0.0, 0.3333, 0.1648], ["C", 1.0, 0.5, 0.1784], ["C", 0.1667, 0.8333, 0.1784], ["C", 0.0, 0.0, 0.1784], ["C", 0.1667, 0.3333, 0.1784], ["C", 0.3333, 0.6667, 0.1784], ["C", 0.3333, 0.1667, 0.1784], ["C", 0.5, 0.5, 0.1784], ["C", 0.6667, 0.8333, 0.1784], ["C", 0.5, 1.0, 0.1784], ["C", 0.6667, 0.3333, 0.1784], ["C", 0.8333, 0.6667, 0.1784], ["C", 0.8333, 0.1667, 0.1784], ["Si", 1.0, 0.5, 0.2197], ["Si", 0.1667, 0.8333, 0.2197], ["Si", 0.0, 0.0, 0.2197], ["Si", 0.1667, 0.3333, 0.2197], ["Si", 0.3333, 0.6667, 0.2197], ["Si", 0.3333, 0.1667, 0.2197], ["Si", 0.5, 0.5, 0.2197], ["Si", 0.6667, 0.8333, 0.2197], ["Si", 0.5, 1.0, 0.2197], ["Si", 0.6667, 0.3333, 0.2197], ["Si", 0.8333, 0.6667, 0.2197], ["Si", 0.8333, 0.1667, 0.2197], ["C", 0.1667, 0.6667, 0.2335], ["C", 0.3333, 0.0, 0.2335], ["C", 0.1667, 0.1667, 0.2335], ["C", 0.3333, 0.5, 0.2335], ["C", 0.5, 0.8333, 0.2335], ["C", 0.5, 0.3333, 0.2335], ["C", 0.6667, 0.6667, 0.2335], ["C", 0.8333, 0.0, 0.2335], ["C", 0.6667, 0.1667, 0.2335], ["C", 0.8333, 0.5, 0.2335], ["C", 0.0, 0.8333, 0.2335], ["C", 0.0, 0.3333, 0.2335], ["H", 0.1667, 0.6667, 0.2568], ["H", 0.3333, 0.0, 0.2568], ["H", 0.1667, 0.1667, 0.2568], ["H", 0.3333, 0.5, 0.2568], ["H", 0.5, 0.8333, 0.2568], ["H", 0.5, 0.3333, 0.2568], ["H", 0.6667, 0.6667, 0.2568], ["H", 0.8333, 0.0, 0.2568], ["H", 0.6667, 0.1667, 0.2568], ["H", 0.8333, 0.5, 0.2568], ["H", 0.0, 0.8333, 0.2568], ["H", 0.0, 0.3333, 0.2568], ["Ta", 0.7938, 0.3052, 0.6619], ["O", 0.4194, 0.1398, 0.7325], ["O", 0.8125, 0.183, 0.6327], ["O", 0.1731, 0.8463, 0.6339], ["O", 0.4967, 0.6373, 0.8236], ["O", 0.8907, 0.8917, 0.7971], ["O", 0.5097, 0.4948, 0.6337], ["Ta", 0.5884, 0.9501, 0.7862], ["O", 0.1637, 0.0357, 0.9131], ["O", 0.391, 0.9336, 0.6896], ["O", 0.1547, 0.6166, 0.8038], ["O", 0.8532, 0.3352, 0.9067], ["O", 0.2477, 0.0711, 0.6852], ["O", 0.0678, 0.7763, 0.787], ["Nb", 0.9857, 0.3719, 0.8685], ["O", 0.9717, 0.7917, 0.6832], ["Nb", 0.28, 0.183, 0.7208], ["O", 0.0963, 0.1767, 0.7045], ["O", 0.8552, 0.7426, 0.7377], ["O", 0.1036, 0.6091, 0.6854], ["Nb", 0.9502, 0.5978, 0.8149], ["O", 0.0152, 0.9998, 0.9652], ["O", 0.8728, 0.2355, 0.8463], ["Ta", 0.7183, 0.2119, 0.9323], ["O", 0.0404, 0.7165, 0.9161], ["O", 0.3383, 0.8264, 0.9192], ["Nb", 0.5099, 0.8562, 0.9347], ["O", 0.9423, 0.3002, 0.6848], ["O", 0.8274, 0.6876, 0.9649], ["Nb", 0.3186, 0.6374, 0.8324], ["O", 0.4774, 0.3592, 0.6897], ["Nb", 0.6929, 0.8045, 0.7256], ["O", 0.6774, 0.2638, 0.7312], ["O", 0.1777, 0.5244, 0.9138], ["O", 0.6317, 0.1676, 0.6805], ["O", 0.6339, 0.8301, 0.7649], ["Nb", 0.0397, 0.8933, 0.9334], ["O", 0.6832, 0.6646, 0.6835], ["Nb", 0.8203, 0.3273, 0.7573], ["O", 0.3536, 0.7499, 0.8614], ["O", 0.317, 0.3624, 0.7371], ["O", 0.8496, 0.8293, 0.9171], ["O", 0.6747, 0.9312, 0.8197], ["O", 0.5452, 0.2118, 0.9163], ["Nb", 0.1809, 0.3541, 0.9223], ["O", 0.2823, 0.4947, 0.6896], ["O", 0.6501, 0.8199, 0.9648], ["O", 0.36, 0.2004, 0.9646], ["O", 0.3377, 0.6952, 0.9646], ["O", 0.6911, 0.8312, 0.6341], ["Nb", 0.2408, 0.7571, 0.7693], ["O", 0.0288, 0.5296, 0.9646], ["O", 0.9506, 0.2677, 0.7452], ["Nb", 0.5292, 0.0541, 0.7172], ["O", 0.1457, 0.7855, 0.7343], ["O", 0.6643, 0.3263, 0.9634], ["O", 0.1566, 0.0573, 0.7517], ["O", 0.3513, 0.3536, 0.9129], ["Nb", 0.7088, 0.7669, 0.8261], ["Nb", 0.9183, 0.1383, 0.7129], ["Nb", 0.3192, 0.9959, 0.6568], ["O", 0.4764, 0.0, 0.6333], ["O", 0.656, 0.0253, 0.9163], ["O", 0.8192, 0.6662, 0.6336], ["O", 0.3918, 0.8289, 0.8025], ["O", 0.8079, 0.6454, 0.8207], ["O", 0.7968, 0.4757, 0.6812], ["Nb", 0.3854, 0.5612, 0.727], ["O", 0.6471, 0.5074, 0.9176], ["Nb", 0.6859, 0.6817, 0.9345], ["Nb", 0.9924, 0.6601, 0.7085], ["O", 0.5217, 0.5032, 0.9643], ["O", 0.1564, 0.3503, 0.6345], ["Nb", 0.9816, 0.8886, 0.764], ["O", 0.3432, 0.1575, 0.6328], ["O", 0.887, 0.9865, 0.7418], ["O", 0.5359, 0.7085, 0.9177], ["O", 0.5697, 0.6009, 0.7388], ["Nb", 0.167, 0.5003, 0.6602], ["Nb", 0.1587, 0.6705, 0.9358], ["O", 0.524, 0.0036, 0.9649], ["O", 0.8292, 0.1921, 0.9639], ["Ta", 0.8441, 0.8331, 0.6593], ["O", 0.7428, 0.7908, 0.8624], ["O", 0.6861, 0.0214, 0.7236], ["O", 0.9694, 0.5368, 0.8525], ["O", 0.9868, 0.9804, 0.6342], ["O", 0.8153, 0.9425, 0.6894], ["O", 0.9196, 0.515, 0.7382], ["O", 0.157, 0.8315, 0.9642], ["O", 0.6918, 0.1496, 0.7816], ["O", 0.1765, 0.4545, 0.8504], ["Ta", 0.6195, 0.4799, 0.6661], ["O", 0.6661, 0.3491, 0.6339], ["O", 0.9875, 0.4784, 0.6347], ["O", 0.2757, 0.6149, 0.7521], ["O", 0.8435, 0.4328, 0.7942], ["O", 0.4285, 0.9187, 0.7534], ["O", 0.1578, 0.3276, 0.9633], ["Nb", 0.4907, 0.3297, 0.9348], ["O", 0.3021, 0.6455, 0.635], ["O", 0.5078, 0.7515, 0.7093], ["O", 0.0393, 0.2428, 0.8978]]}, "structure_after_r2scan": {"lattice_angstrom": [[9.228, 5.328, 0.0], [-9.228, 5.328, 0.0], [0.0, 0.0, 45.838]], "sites_fractional": [["Si", 0.9962, 0.4946, 0.5982], ["Si", 0.1656, 0.8322, 0.5974], ["Si", 0.9958, 0.9955, 0.5987], ["Si", 0.1643, 0.3331, 0.598], ["Si", 0.3296, 0.6632, 0.5985], ["Si", 0.3325, 0.1645, 0.5966], ["Si", 0.5004, 0.4968, 0.5977], ["Si", 0.6666, 0.8296, 0.5985], ["Si", 0.4966, 0.9995, 0.5979], ["Si", 0.664, 0.3301, 0.598], ["Si", 0.8289, 0.6626, 0.5977], ["Si", 0.8298, 0.1654, 0.5971], ["C", 0.1633, 0.6639, 0.5848], ["C", 0.3305, 0.9974, 0.583], ["C", 0.1636, 0.1644, 0.5855], ["C", 0.3333, 0.4986, 0.5847], ["C", 0.4985, 0.8312, 0.5859], ["C", 0.4989, 0.3305, 0.5838], ["C", 0.6645, 0.6641, 0.5836], ["C", 0.8316, 0.9988, 0.5847], ["C", 0.6634, 0.1647, 0.5839], ["C", 0.8311, 0.4971, 0.5847], ["C", 0.9977, 0.8303, 0.5846], ["C", 0.998, 0.3309, 0.5836], ["Si", 0.1658, 0.666, 0.5432], ["Si", 0.3329, 0.9994, 0.5425], ["Si", 0.1656, 0.1661, 0.5434], ["Si", 0.3336, 0.5, 0.5433], ["Si", 0.4997, 0.8327, 0.5437], ["Si", 0.5002, 0.3328, 0.5428], ["Si", 0.6661, 0.6662, 0.5429], ["Si", 0.8331, 0.9998, 0.5433], ["Si", 0.6657, 0.1664, 0.5429], ["Si", 0.8329, 0.4994, 0.5432], ["Si", 0.9995, 0.8328, 0.5432], ["Si", 0.9997, 0.3329, 0.5429], ["C", 0.1667, 0.5, 0.5293], ["C", 0.3333, 0.8333, 0.5293], ["C", 0.1667, 1.0, 0.5293], ["C", 0.3333, 0.3333, 0.5293], ["C", 0.5, 0.6667, 0.5293], ["C", 0.5, 0.1667, 0.5293], ["C", 0.6667, 0.5, 0.5293], ["C", 0.8333, 0.8333, 0.5293], ["C", 0.6667, 1.0, 0.5293], ["C", 0.8333, 0.3333, 0.5293], ["C", 0.0, 0.6667, 0.5293], ["C", 0.0, 0.1667, 0.5293], ["Si", 0.1667, 0.5, 0.488], ["Si", 0.3333, 0.8333, 0.488], ["Si", 0.1667, 1.0, 0.488], ["Si", 0.3333, 0.3333, 0.488], ["Si", 0.5, 0.6667, 0.488], ["Si", 0.5, 0.1667, 0.488], ["Si", 0.6667, 0.5, 0.488], ["Si", 0.8333, 0.8333, 0.488], ["Si", 0.6667, 1.0, 0.488], ["Si", 0.8333, 0.3333, 0.488], ["Si", 0.0, 0.6667, 0.488], ["Si", 0.0, 0.1667, 0.488], ["C", 0.1667, 0.6667, 0.4742], ["C", 0.3333, 0.0, 0.4742], ["C", 0.1667, 0.1667, 0.4742], ["C", 0.3333, 0.5, 0.4742], ["C", 0.5, 0.8333, 0.4742], ["C", 0.5, 0.3333, 0.4742], ["C", 0.6667, 0.6667, 0.4742], ["C", 0.8333, 0.0, 0.4742], ["C", 0.6667, 0.1667, 0.4742], ["C", 0.8333, 0.5, 0.4742], ["C", 0.0, 0.8333, 0.4742], ["C", 0.0, 0.3333, 0.4742], ["Si", 0.1667, 0.6667, 0.4331], ["Si", 0.3333, 0.0, 0.4331], ["Si", 0.1667, 0.1667, 0.4331], ["Si", 0.3333, 0.5, 0.4331], ["Si", 0.5, 0.8333, 0.4331], ["Si", 0.5, 0.3333, 0.4331], ["Si", 0.6667, 0.6667, 0.4331], ["Si", 0.8333, 0.0, 0.4331], ["Si", 0.6667, 0.1667, 0.4331], ["Si", 0.8333, 0.5, 0.4331], ["Si", 0.0, 0.8333, 0.4331], ["Si", 0.0, 0.3333, 0.4331], ["C", 1.0, 0.5, 0.4194], ["C", 0.1667, 0.8333, 0.4194], ["C", 0.0, 0.0, 0.4194], ["C", 0.1667, 0.3333, 0.4194], ["C", 0.3333, 0.6667, 0.4194], ["C", 0.3333, 0.1667, 0.4194], ["C", 0.5, 0.5, 0.4194], ["C", 0.6667, 0.8333, 0.4194], ["C", 0.5, 1.0, 0.4194], ["C", 0.6667, 0.3333, 0.4194], ["C", 0.8333, 0.6667, 0.4194], ["C", 0.8333, 0.1667, 0.4194], ["Si", 1.0, 0.5, 0.3781], ["Si", 0.1667, 0.8333, 0.3781], ["Si", 0.0, 0.0, 0.3781], ["Si", 0.1667, 0.3333, 0.3781], ["Si", 0.3333, 0.6667, 0.3781], ["Si", 0.3333, 0.1667, 0.3781], ["Si", 0.5, 0.5, 0.3781], ["Si", 0.6667, 0.8333, 0.3781], ["Si", 0.5, 1.0, 0.3781], ["Si", 0.6667, 0.3333, 0.3781], ["Si", 0.8333, 0.6667, 0.3781], ["Si", 0.8333, 0.1667, 0.3781], ["C", 0.1667, 0.6667, 0.3644], ["C", 0.3333, 0.0, 0.3644], ["C", 0.1667, 0.1667, 0.3644], ["C", 0.3333, 0.5, 0.3644], ["C", 0.5, 0.8333, 0.3644], ["C", 0.5, 0.3333, 0.3644], ["C", 0.6667, 0.6667, 0.3644], ["C", 0.8333, 0.0, 0.3644], ["C", 0.6667, 0.1667, 0.3644], ["C", 0.8333, 0.5, 0.3644], ["C", 0.0, 0.8333, 0.3644], ["C", 0.0, 0.3333, 0.3644], ["H", 0.1667, 0.6667, 0.341], ["H", 0.3333, 0.0, 0.341], ["H", 0.1667, 0.1667, 0.341], ["H", 0.3333, 0.5, 0.341], ["H", 0.5, 0.8333, 0.341], ["H", 0.5, 0.3333, 0.341], ["H", 0.6667, 0.6667, 0.341], ["H", 0.8333, 0.0, 0.341], ["H", 0.6667, 0.1667, 0.341], ["H", 0.8333, 0.5, 0.341], ["H", 0.0, 0.8333, 0.341], ["H", 0.0, 0.3333, 0.341], ["Si", 0.0054, 0.5051, 1.0], ["Si", 0.1669, 0.8349, 0.0002], ["Si", 0.0029, 0.0007, 0.0], ["Si", 0.1663, 0.3329, 0.9995], ["Si", 0.3359, 0.6721, 0.0003], ["Si", 0.3381, 0.1719, 1.0], ["Si", 0.5045, 0.5012, 0.0001], ["Si", 0.6659, 0.8326, 0.0005], ["Si", 0.5052, 0.0019, 0.0], ["Si", 0.6687, 0.3335, 0.9996], ["Si", 0.8338, 0.6703, 0.0003], ["Si", 0.8342, 0.1711, 0.9994], ["C", 0.1695, 0.6704, 0.0142], ["C", 0.3359, 0.0023, 0.0124], ["C", 0.1691, 0.1686, 0.0133], ["C", 0.3349, 0.5015, 0.0121], ["C", 0.502, 0.8352, 0.0144], ["C", 0.504, 0.3357, 0.0141], ["C", 0.6674, 0.668, 0.0144], ["C", 0.8348, 0.0024, 0.0123], ["C", 0.6686, 0.1688, 0.014], ["C", 0.8355, 0.502, 0.0125], ["C", 0.0014, 0.8346, 0.0142], ["C", 0.0019, 0.3358, 0.0132], ["Si", 0.167, 0.6674, 0.0551], ["Si", 0.3338, 0.0003, 0.0545], ["Si", 0.1671, 0.167, 0.0547], ["Si", 0.3335, 0.5001, 0.0544], ["Si", 0.5002, 0.8336, 0.0551], ["Si", 0.5009, 0.3337, 0.055], ["Si", 0.6666, 0.6667, 0.0551], ["Si", 0.8334, 0.0005, 0.0544], ["Si", 0.6669, 0.167, 0.0549], ["Si", 0.8335, 0.5002, 0.0544], ["Si", 0.0002, 0.8333, 0.055], ["Si", 0.0002, 0.3336, 0.0546], ["C", 0.1667, 0.5, 0.0685], ["C", 0.3333, 0.8333, 0.0685], ["C", 0.1667, 1.0, 0.0685], ["C", 0.3333, 0.3333, 0.0685], ["C", 0.5, 0.6667, 0.0685], ["C", 0.5, 0.1667, 0.0685], ["C", 0.6667, 0.5, 0.0685], ["C", 0.8333, 0.8333, 0.0685], ["C", 0.6667, 1.0, 0.0685], ["C", 0.8333, 0.3333, 0.0685], ["C", 0.0, 0.6667, 0.0685], ["C", 0.0, 0.1667, 0.0685], ["Si", 0.1667, 0.5, 0.1099], ["Si", 0.3333, 0.8333, 0.1099], ["Si", 0.1667, 1.0, 0.1099], ["Si", 0.3333, 0.3333, 0.1099], ["Si", 0.5, 0.6667, 0.1099], ["Si", 0.5, 0.1667, 0.1099], ["Si", 0.6667, 0.5, 0.1099], ["Si", 0.8333, 0.8333, 0.1099], ["Si", 0.6667, 1.0, 0.1099], ["Si", 0.8333, 0.3333, 0.1099], ["Si", 0.0, 0.6667, 0.1099], ["Si", 0.0, 0.1667, 0.1099], ["C", 0.1667, 0.6667, 0.1236], ["C", 0.3333, 0.0, 0.1236], ["C", 0.1667, 0.1667, 0.1236], ["C", 0.3333, 0.5, 0.1236], ["C", 0.5, 0.8333, 0.1236], ["C", 0.5, 0.3333, 0.1236], ["C", 0.6667, 0.6667, 0.1236], ["C", 0.8333, 0.0, 0.1236], ["C", 0.6667, 0.1667, 0.1236], ["C", 0.8333, 0.5, 0.1236], ["C", 0.0, 0.8333, 0.1236], ["C", 0.0, 0.3333, 0.1236], ["Si", 0.1667, 0.6667, 0.1648], ["Si", 0.3333, 0.0, 0.1648], ["Si", 0.1667, 0.1667, 0.1648], ["Si", 0.3333, 0.5, 0.1648], ["Si", 0.5, 0.8333, 0.1648], ["Si", 0.5, 0.3333, 0.1648], ["Si", 0.6667, 0.6667, 0.1648], ["Si", 0.8333, 0.0, 0.1648], ["Si", 0.6667, 0.1667, 0.1648], ["Si", 0.8333, 0.5, 0.1648], ["Si", 0.0, 0.8333, 0.1648], ["Si", 0.0, 0.3333, 0.1648], ["C", 1.0, 0.5, 0.1784], ["C", 0.1667, 0.8333, 0.1784], ["C", 0.0, 0.0, 0.1784], ["C", 0.1667, 0.3333, 0.1784], ["C", 0.3333, 0.6667, 0.1784], ["C", 0.3333, 0.1667, 0.1784], ["C", 0.5, 0.5, 0.1784], ["C", 0.6667, 0.8333, 0.1784], ["C", 0.5, 1.0, 0.1784], ["C", 0.6667, 0.3333, 0.1784], ["C", 0.8333, 0.6667, 0.1784], ["C", 0.8333, 0.1667, 0.1784], ["Si", 1.0, 0.5, 0.2197], ["Si", 0.1667, 0.8333, 0.2197], ["Si", 0.0, 0.0, 0.2197], ["Si", 0.1667, 0.3333, 0.2197], ["Si", 0.3333, 0.6667, 0.2197], ["Si", 0.3333, 0.1667, 0.2197], ["Si", 0.5, 0.5, 0.2197], ["Si", 0.6667, 0.8333, 0.2197], ["Si", 0.5, 1.0, 0.2197], ["Si", 0.6667, 0.3333, 0.2197], ["Si", 0.8333, 0.6667, 0.2197], ["Si", 0.8333, 0.1667, 0.2197], ["C", 0.1667, 0.6667, 0.2335], ["C", 0.3333, 0.0, 0.2335], ["C", 0.1667, 0.1667, 0.2335], ["C", 0.3333, 0.5, 0.2335], ["C", 0.5, 0.8333, 0.2335], ["C", 0.5, 0.3333, 0.2335], ["C", 0.6667, 0.6667, 0.2335], ["C", 0.8333, 0.0, 0.2335], ["C", 0.6667, 0.1667, 0.2335], ["C", 0.8333, 0.5, 0.2335], ["C", 0.0, 0.8333, 0.2335], ["C", 0.0, 0.3333, 0.2335], ["H", 0.1667, 0.6667, 0.2568], ["H", 0.3333, 0.0, 0.2568], ["H", 0.1667, 0.1667, 0.2568], ["H", 0.3333, 0.5, 0.2568], ["H", 0.5, 0.8333, 0.2568], ["H", 0.5, 0.3333, 0.2568], ["H", 0.6667, 0.6667, 0.2568], ["H", 0.8333, 0.0, 0.2568], ["H", 0.6667, 0.1667, 0.2568], ["H", 0.8333, 0.5, 0.2568], ["H", 0.0, 0.8333, 0.2568], ["H", 0.0, 0.3333, 0.2568], ["Ta", 0.8221, 0.3047, 0.6624], ["O", 0.3939, 0.1262, 0.7354], ["O", 0.8206, 0.1777, 0.6325], ["O", 0.1789, 0.8463, 0.6338], ["O", 0.5045, 0.6492, 0.8298], ["O", 0.8852, 0.8801, 0.7962], ["O", 0.5124, 0.4859, 0.633], ["Ta", 0.5819, 0.9307, 0.7788], ["O", 0.1601, 0.024, 0.9125], ["O", 0.4389, 0.9959, 0.6885], ["O", 0.1487, 0.6147, 0.8061], ["O", 0.847, 0.3205, 0.9063], ["O", 0.2267, 0.0461, 0.6854], ["O", 0.0518, 0.758, 0.787], ["Nb", 0.9838, 0.3609, 0.8689], ["O", 0.9626, 0.782, 0.6834], ["Nb", 0.2487, 0.1555, 0.7208], ["O", 0.0585, 0.1463, 0.7045], ["O", 0.8332, 0.7168, 0.7376], ["O", 0.1222, 0.6252, 0.6846], ["Nb", 0.9407, 0.5905, 0.8174], ["O", 0.0138, 0.9957, 0.9648], ["O", 0.8822, 0.2303, 0.8445], ["Ta", 0.7133, 0.2003, 0.9327], ["O", 0.0377, 0.7091, 0.916], ["O", 0.3369, 0.8196, 0.9189], ["Nb", 0.5075, 0.8482, 0.9349], ["O", 0.9935, 0.3402, 0.6804], ["O", 0.8269, 0.6839, 0.9649], ["Nb", 0.3189, 0.6395, 0.834], ["O", 0.4791, 0.3298, 0.6863], ["Nb", 0.672, 0.7704, 0.7255], ["O", 0.6613, 0.2784, 0.7299], ["O", 0.1774, 0.5186, 0.9146], ["O", 0.7313, 0.1543, 0.6907], ["O", 0.6078, 0.7753, 0.7648], ["Nb", 0.0354, 0.8855, 0.9334], ["O", 0.6758, 0.6457, 0.6826], ["Nb", 0.8043, 0.3265, 0.7576], ["O", 0.3387, 0.7619, 0.8598], ["O", 0.288, 0.3364, 0.735], ["O", 0.8446, 0.8178, 0.9163], ["O", 0.6806, 0.9358, 0.8123], ["O", 0.5411, 0.2021, 0.9164], ["Nb", 0.1824, 0.3487, 0.9226], ["O", 0.2902, 0.482, 0.6879], ["O", 0.6481, 0.8146, 0.9646], ["O", 0.3578, 0.1949, 0.9645], ["O", 0.3373, 0.6924, 0.9646], ["O", 0.6855, 0.8236, 0.6337], ["Nb", 0.2279, 0.7396, 0.77], ["O", 0.0273, 0.5248, 0.9645], ["O", 0.9143, 0.2455, 0.7444], ["Nb", 0.5335, 0.0718, 0.7226], ["O", 0.1285, 0.779, 0.7349], ["O", 0.6627, 0.3218, 0.9632], ["O", 0.1294, 0.0365, 0.7514], ["O", 0.3512, 0.3449, 0.9129], ["Nb", 0.7153, 0.7808, 0.8272], ["Nb", 0.8781, 0.105, 0.7138], ["Nb", 0.3218, 0.0041, 0.6554], ["O", 0.4823, 0.0074, 0.6332], ["O", 0.6542, 0.0151, 0.916], ["O", 0.8165, 0.6595, 0.6335], ["O", 0.3945, 0.803, 0.7988], ["O", 0.8078, 0.6476, 0.8244], ["O", 0.8019, 0.4644, 0.6803], ["Nb", 0.3683, 0.54, 0.7266], ["O", 0.6472, 0.5013, 0.9176], ["Nb", 0.6835, 0.674, 0.9349], ["Nb", 0.9941, 0.6529, 0.7067], ["O", 0.5214, 0.4986, 0.9643], ["O", 0.1637, 0.3505, 0.6335], ["Nb", 0.9658, 0.8619, 0.7633], ["O", 0.3368, 0.1572, 0.6325], ["O", 0.8601, 0.9601, 0.7417], ["O", 0.5329, 0.7006, 0.9174], ["O", 0.5458, 0.559, 0.7353], ["Nb", 0.1733, 0.4958, 0.6599], ["Nb", 0.1568, 0.6655, 0.9361], ["O", 0.5258, 0.0013, 0.9645], ["O", 0.8291, 0.1869, 0.9638], ["Ta", 0.8333, 0.822, 0.659], ["O", 0.7732, 0.8452, 0.8611], ["O", 0.6482, 0.9797, 0.733], ["O", 0.9583, 0.5208, 0.8538], ["O", 0.9792, 0.9716, 0.6346], ["O", 0.7834, 0.9158, 0.69], ["O", 0.9191, 0.503, 0.7364], ["O", 0.1562, 0.8276, 0.964], ["O", 0.6568, 0.1365, 0.7757], ["O", 0.179, 0.4565, 0.8526], ["Ta", 0.6212, 0.4647, 0.6646], ["O", 0.6707, 0.3348, 0.6347], ["O", 0.9908, 0.4771, 0.6341], ["O", 0.2533, 0.5975, 0.7513], ["O", 0.8367, 0.4288, 0.7947], ["O", 0.4035, 0.9079, 0.7531], ["O", 0.1576, 0.3239, 0.9634], ["Nb", 0.491, 0.3228, 0.9352], ["O", 0.3068, 0.6458, 0.6342], ["O", 0.4911, 0.7266, 0.7086], ["O", 0.0411, 0.2364, 0.8982]]}, "definitions": "The barrier for holes is the channel's valence edge less the insulator's, and that for electrons is the insulator's conduction edge less the channel's. By our own rule, the glass's valence edge passes over one filled level for every 20 anions, which in oxides usually puts it 0.2 to 0.7 eV under the highest, and with nitrogen can put it further. Its conduction edge passes over up to as many empty levels that are spread over fewer than ten atoms.", "run_times": ["r²SCAN and HSE06 on the channel's crystal (8 atoms): 8 s on 16 vCPUs (Intel Xeon).", "melt, quench and vibrations of the glass with PET-MAD, 6 runs (105 atoms): 850 to 2,890 s each on 4 vCPUs (AMD EPYC, Intel Xeon).", "r²SCAN relaxation of the glass in the DFT code, 6 runs (105 atoms): 214 to 764 s each on 16 vCPUs (AMD EPYC, Intel Xeon).", "levels of the glass in the DFT code, once with HSE06 and twice with dielectric-dependent PBE0, 6 runs (105 atoms): 308 to 757 s each on 16 vCPUs (AMD EPYC, Intel Xeon).", "melt and quench of the insulator on the channel with PET-MAD, 10 runs (271 atoms): 1,265 to 3,935 s each on 16 vCPUs (AMD EPYC).", "r²SCAN relaxation of the stack in the DFT code, 10 runs (367 atoms): 213 to 912 s each on 16 vCPUs (AMD EPYC, Intel Xeon)."]}